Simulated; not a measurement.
{"formula": "SrLaVO4", "space_group": "I4mm", "property": "dielectric response", "method": {"name": "r²SCAN+U (U = 1 eV on V) finite displacements for the vibrations and the Born charges, by forces and Berry phases, and HSE06 perturbation theory for the electronic permittivity, at 0 K, in its magnetic order and averaged over that order's domains", "program": "dft", "known_error": "In our tests of this method on magnetic insulators in which HSE06 gave a value, most of them with a U, the electronic permittivity was typically 5% from the measured one (12 crystals, whose mean errors reached 10%), and the static one typically 7% (15, many measured at room temperature, whose mean errors reached 21%)."}, "notes": ["Perturbation theory here doesn't take r²SCAN with spin, so the electronic permittivity is HSE06's, on the same structure.", "The indices and the reflectance, at normal incidence, hold well below the gap and above the vibrations, and the polarisability is by Clausius and Mossotti's relation. A single permittivity is a mean over directions, and the single index and the reflectance follow from the mean electronic permittivity. The principal indices are listed lowest first, and the birefringence is their spread.", "Tensors have x along a and y in the plane of a and b, and a Born tensor is that of the atom at its site's listed position, with a row for each direction of the field. An element's sites are numbered in the structure's order.", "The listed frequencies are harmonic, at Γ and transverse, with each degenerate set given once. Stability away from Γ wasn't calculated.", "The static permittivity is for a cell that keeps its shape, so it leaves out any part from a piezoelectric strain.", "The remaining notes are on the crystal's structure and ground state.", "In our tests on oxides, the gap in r²SCAN with a U missed measured ones by 0.5 eV on average, and was about as often too wide as too narrow.", "r²SCAN+U can choose the wrong magnetic order, or give one to a crystal that really has none."], "caution": "Some of these results are doubtful; see the notes after them.", "values": {"static_permittivity": 25.2, "electronic_permittivity": 4.46, "ionic_permittivity": 20.8, "refractive_index": 2.11, "principal_refractive_indices": [2.096, 2.121, 2.121], "birefringence": 0.025, "reflectance_below_the_gap": 0.128, "electronic_polarisability_Å3_per_formula_unit": 12.1, "static_permittivity_tensor": [[30.3, 0, 0], [0, 30.3, 0], [0, 0, 15.1]], "electronic_permittivity_tensor": [[4.5, 0, 0], [0, 4.5, 0], [0, 0, 4.39]], "born_charges_e": [{"site": "Sr", "mean": 2.53, "tensor": [[2.35, 0, 0], [0, 2.35, 0], [0, 0, 2.88]]}, {"site": "La", "mean": 4.08, "tensor": [[3.92, 0, 0], [0, 3.92, 0], [0, 0, 4.41]]}, {"site": "V", "mean": 3.72, "tensor": [[4.33, 0, 0], [0, 4.33, 0], [0, 0, 2.5]]}, {"site": "O1", "mean": -2.47, "tensor": [[-1.8, 0, 0], [0, -1.8, 0], [0, 0, -3.82]]}, {"site": "O2", "mean": -2.5, "tensor": [[-2.46, 0, 0], [0, -2.46, 0], [0, 0, -2.59]]}, {"site": "O3", "mean": -2.68, "tensor": [[-4.08, 0, 0], [0, -2.25, 0], [0, 0, -1.7]]}], "infrared_active_frequencies_cm-1": [88, 140, 211, 228, 234, 236, 323, 349, 480, 491, 632], "permittivity_that_each_adds": [4.56, 8.45, 1.0, 0.28, 0.04, 0.06, 3.35, 2.12, 0.13, 0.03, 0.76], "other_optical_frequencies_cm-1": [307], "highest_polar_longitudinal_frequency_cm-1": 751}, "structure": {"cell": {"a": 3.867, "c": 12.682}, "sites": [["Sr", "2a", 0, 0, 0], ["La", "2a", 0, 0, 0.2878], ["V", "2a", 0, 0, 0.6411], ["O", "2a", 0, 0, 0.47], ["O", "2a", 0, 0, 0.8088], ["O", "4b", 0, 0.5, 0.147]], "relaxed_in": "r²SCAN+U (U = 1 eV on V)", "starting_structure": "a calculated one from the Materials Project"}, "ground_state": {"method": "r²SCAN+U", "program": "dft", "energy_above_hull_meV_per_atom": 0, "magnetic_order": "antiferromagnetic"}, "notes_on_the_results": {"notes": ["Of the 20.8 that the ions add to the mean permittivity, 8.45 comes from the vibration at 140 cm⁻¹ (kinetic energy 42% O, 41% Sr and 16% V), 4.56 from that at 88 cm⁻¹ (53% La, 33% Sr and 12% O) and 3.35 from that at 323 cm⁻¹ (55% O and 45% V). The polar vibrations' mean frequency, weighted by what each adds and taken over inverse squares, is 137 cm⁻¹.", "The lowest optical vibration's kinetic energy is 53% La, 33% Sr and 12% O, and the highest one's 90% O and 10% V.", "Where the gap without exact exchange is narrow or closed, as it is here, HSE06's electronic permittivity can be far off.", "Whether it has a gap depends on its magnetic state, since it is a metal in at least one other that was tried.", "For comparison, the crystal was relaxed again and calculated wholly in PBEsol, with a U of 2.4 eV on V. Its volume there is 2.0% smaller. Its gap on the k-mesh is then 0.61 eV. That gives a mean electronic permittivity of 5.47 and a static one of 27.8, with the lowest vibration at 80 cm⁻¹. That relaxation, and any run in PBEsol with phonons or Berry phases, count in this record's times, but not in its values."]}, "run_times": {"this_property": ["r²SCAN+U finite-difference Γ-point phonons with their ground state (14 atoms, 200 k-points, spin-polarised): 28 min on 16 vCPUs (Intel Xeon).", "r²SCAN+U single point with Berry-phase polarisation, 19 runs (14 atoms, 7×7×7 k-mesh, spin-polarised): 12 s to 2.8 min each on 16 vCPUs, summing to 16 min.", "HSE06 single point (14 atoms, 48 k-points, spin-polarised): 2.4 min on 16 vCPUs (Intel Xeon).", "HSE06 DFPT permittivity and Born charges with their ground state (14 atoms, 48 k-points, further k-points of its own for the field's response, spin-polarised): 4.6 min on 32 vCPUs (Intel Xeon).", "PBEsol+U single point, 6 runs (14 atoms, spin-polarised): from 13 s (36 k-points, light settings) to 2.8 min (75 k-points) on 4 vCPUs (AMD EPYC), summing to 4.8 min.", "PBEsol+U search for the lowest filling of the orbitals, 2 runs (14 atoms, 3×3×3 k-mesh, spin-polarised, light settings): 7 s to 2.9 min each on 4 vCPUs (AMD EPYC).", "PBEsol+U relaxation (14 atoms, 120 k-points, spin-polarised, 6 steps): 18 s on 16 vCPUs (AMD EPYC).", "PBEsol+U single point with band energies (14 atoms, 200 k-points, bands at 133 k-points, spin-polarised): 29 s on 16 vCPUs (AMD EPYC).", "PBEsol+U single point with band energies (14 atoms, 200 k-points, bands at 8 k-points, spin-polarised): 30 s on 4 vCPUs (AMD EPYC).", "PBEsol+U DFPT Γ-point phonons, permittivity and Born charges with their ground state (14 atoms, 200 k-points, 800-point k-mesh for the field's response in a reduced basis, 1,120-point k-mesh for the sum of the electric susceptibility, spin-polarised): 32 min on 16 vCPUs (Intel Xeon).", "Together these used 24 vCPU-hours."]}}